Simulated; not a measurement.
{"formula": "Zr4ZnSn", "space_group": "P4/mcc", "property": "optical response and colour of a metal", "method": {"name": "r²SCAN", "program": "dft", "known_error": "In our tests on 21 metals, its reflectance near 633 nm missed the measured one by 4 percentage points in the median, but by 19 to 28 in copper, TiN and AuAl₂, and in an earlier test by 38 in VN."}, "notes": ["The spectrum is that of independent particles, without local fields or spin–orbit coupling. The free electrons' damping isn't calculated, but taken as 0.1 eV. The transitions between bands are smeared by 0.1 eV, and their lifetimes, which would smooth peaks and dips, are left out.", "A reflectance is a flat surface's at normal incidence, and the colour is that of its mirror reflection in daylight. They and ε are means over polarisations. The film is free-standing and has that mean ε, and the sunlight is AM1.5G. The sphere is far smaller than the wavelength, and a value for a range is a mean over photon energy.", "The lowest plasmon is taken as the first energy at which ε₁ rises through zero with an ε₂ under 2, or under 5 if that zero is sharp. The strongest peak of energy loss can lie far higher. Over 8 eV ε₁ often grazes zero, so the plasmon can be many eV wide, and another zero could have counted. Its energy hasn't been tested against measurement."], "structure": {"cell": {"a": 6.779, "c": 5.626}, "sites": [["Zr", "8m", 0.1428, 0.3397, 0], ["Zn", "2a", 0, 0, 0.25], ["Sn", "2c", 0.5, 0.5, 0.25]], "relaxed_in": "r²SCAN", "starting_structure": "a calculated one from the Alexandria database"}, "values": {"unscreened_plasma_energy_of_free_electrons_eV": 2.87, "least_unscreened_plasma_energy_over_polarisations_eV": 2.6, "polarisation_of_plasmon_and_onset": "along c", "lowest_plasmon_eV": 15.74, "interband_onset_eV": null, "reflectance_percent": {"450 nm": 46, "550 nm": 52, "633 nm": 51, "650 nm": 50}, "permittivity_at_633_nm": {"ε1": 2.2, "ε2": 18}, "interband_ε2": {"0.5 eV": 72, "0.75 eV": 48, "1 eV": 33, "1.25 eV": 24, "1.5 eV": 20, "2 eV": 19, "3 eV": 13, "5 eV": 9.0}, "colour_CIELAB": {"L*": 77, "a*": -1, "b*": 5, "C*": 6}, "sunlight_absorbed_by_an_opaque_piece_percent": 43, "daylight_through_a_10_nm_film_percent": 26, "width_of_hyperbolic_range_eV": 0.0, "absorption_of_a_small_sphere_in_water_um2_per_um3": {"400 to 700 nm": 17, "700 to 1350 nm": 6.2}, "mean_interband_ε2_from_800_to_2500_nm": 36}, "ground_state": {"method": "r²SCAN", "program": "dft", "energy_above_hull_meV_per_atom": 68, "magnetic_order": "none"}, "notes_on_the_results": {"notes": ["The free electrons' plasma energy is 2.87 eV (2.6 across c and 3.4 along c). The plasmon is given for light polarised along c, where the crystal conducts best. That polarisation's ε₁ first rises through zero at 2.53 eV, but with an ε₂ of 11 that is too damped to count as a plasmon. The lowest zero that is sharp, or has little loss, is the plasmon at 15.74 eV.", "For light polarised along c, the ε₂ of the transitions between bands is already over 1 at 0.3 eV, the lowest energy that is looked at, so no onset is given. A clear window, in which it stays under 1 just above the plasmon, is looked for only where the plasmon lies under 5 eV.", "At 633 nm, by axis, ε is 4.5 + 20i across c and −2.3 + 15i along c.", "The absorption of a small sphere of it in water has no strong, clear peak between 0.5 and 5 eV, but rises to 49 μm² per μm³ by 5 eV. The sphere's plasmon needs ε₁ near −3.5 and a small ε₂.", "From 1.40 eV to 2.21 eV, ε₁ is negative for one polarisation and positive for another, and that is the widest of several such stretches. But to count as hyperbolic it has to be larger in size than ε₂ in both, and no such range is 0.05 eV wide. Within that stretch it comes nearest at 1.86 eV, where ε is 4.2 + 18i across c and −3.4 + 14i along c."]}, "run_times": {"this_property": ["r²SCAN single point with independent-particle optics (12 atoms, 250 k-points, 190 bands, k·p interpolation between the k-points): 3.9 min on 4 vCPUs (Intel Xeon)."]}}